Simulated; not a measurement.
{"formula": "Na3AgO2", "space_group": "Ibam", "property": "Seebeck coefficient against doping and temperature", "of": {"carriers": "holes"}, "method": {"name": "Boltzmann equation at a constant relaxation time, on HSE06's bands with spin–orbit coupling, as our own script fitted them to its levels and r²SCAN's", "program": "The DFT code and BoltzTraP2 26.3.1", "known_error": "In our only tests with gaps over 1 eV in r²SCAN, on three oxides and TiCoSb, whose gaps reach 2.2 eV, it fell short of all 14 measured coefficients, typically by a third."}, "notes": ["BoltzTraP2 interpolated the bands from 243 k-points that symmetry leaves distinct, and misses further points near the edges by about 1 meV.", "Each mass is that of one parabolic band with as many holes and the same conductivity or Seebeck coefficient.", "While one sign of carrier conducts, the coefficient depends on how the relaxation time changes with energy, and not on its length. The second set of values has scattering in proportion to the density of states, which in doped crystals missed measurements by more, nearly always falling short, and sometimes had the wrong sign.", "Doping only moves the Fermi level in the static crystal's bands, which is crude at 10²¹ per cm³. Phonon drag and polarons are left out, and whether the crystal can be so doped or so heated isn't calculated.", "The remaining notes are on the crystal's structure and ground state.", "r²SCAN puts Cu's and Ag's filled d levels too high, so such a compound's gap is typically 0.8 to 1.5 eV too narrow, and can close."], "caution": "Some of these results are doubtful; see the notes after them.", "structure": {"cell": {"a": 5.432, "b": 10.843, "c": 5.882}, "sites": [["Na", "4a", 0, 0, 0.25], ["Na", "8g", 0, 0.2604, 0.25], ["Ag", "4d", 0.5, 0, 0], ["O", "8j", 0.2258, 0.1353, 0]], "relaxed_in": "r²SCAN", "starting_structure": "a measured one from the Crystallography Open Database"}, "values": {"net_doping_per_cm3": [1e+18, 1e+19, 1e+20, 1e+21], "seebeck_coefficient_microvolt_per_K": {"300 K": [505, 310, 138, 52], "600 K": [616, 418, 232, 95], "900 K": [682, 484, 291, 125]}, "seebeck_coefficient_with_scattering_by_density_of_states_microvolt_per_K": {"300 K": [444, 250, 83, 11], "600 K": [537, 340, 153, 39], "900 K": [601, 403, 212, 77]}, "seebeck_coefficient_by_axis_microvolt_per_K": {"a": {"300 K": [496, 301, 127, 16], "600 K": [586, 389, 198, 31], "900 K": [631, 432, 237, 47]}, "b": {"300 K": [488, 292, 115, -13], "600 K": [566, 368, 176, 10], "900 K": [611, 413, 216, 35]}, "c": {"300 K": [510, 315, 144, 60], "600 K": [628, 431, 245, 106], "900 K": [697, 499, 306, 137]}}, "conductivity_over_relaxation_time_1e18_per_ohm_m_s": {"300 K": [0.033, 0.33, 3.2, 23], "600 K": [0.029, 0.29, 2.8, 22], "900 K": [0.025, 0.25, 2.4, 20]}, "conductivity_over_relaxation_time_by_axis_1e18_per_ohm_m_s": {"a": {"300 K": [0.022, 0.21, 1.9, 9.2], "600 K": [0.017, 0.16, 1.5, 7.5], "900 K": [0.012, 0.12, 1.1, 6.0]}, "b": {"300 K": [0.0096, 0.095, 0.82, 2.1], "600 K": [0.0065, 0.065, 0.57, 2.0], "900 K": [0.0042, 0.042, 0.38, 1.7]}, "c": {"300 K": [0.069, 0.69, 6.7, 59], "600 K": [0.064, 0.64, 6.3, 56], "900 K": [0.06, 0.59, 5.9, 53]}}, "fermi_level_below_the_valence_band_top_eV": {"300 K": [-0.09, -0.02, 0.06, 0.24], "600 K": [-0.24, -0.12, 0.02, 0.22], "900 K": [-0.41, -0.24, -0.05, 0.19]}, "conductivity_mass_in_electron_masses": {"300 K": [0.84, 0.85, 0.89, 1.2], "600 K": [0.97, 0.97, 1.0, 1.3], "900 K": [1.1, 1.1, 1.2, 1.4]}, "seebeck_mass_in_electron_masses": {"300 K": [1.1, 1.1, 1.2, 1.8], "600 K": [1.3, 1.3, 1.4, 1.7], "900 K": [1.4, 1.4, 1.5, 1.6]}, "highest_power_factor_over_relaxation_time_1e10_W_per_m_K2_s": {"300 K": 6.7, "600 K": 21, "900 K": 33}, "doping_at_that_power_factor_per_cm3": {"300 K": 7e+20, "600 K": 6e+20, "900 K": 7e+20}, "seebeck_coefficient_at_that_power_factor_microvolt_per_K": {"300 K": 64, "600 K": 119, "900 K": 150}, "with_a_coefficient_of_at_least_100_microvolt_per_K": {"highest_power_factor_over_relaxation_time_1e10_W_per_m_K2_s": {"300 K": 6.2}, "doping_at_that_power_factor_per_cm3": {"300 K": 2e+20}, "seebeck_coefficient_at_that_power_factor_microvolt_per_K": {"300 K": 102}}, "gap_of_these_bands_eV": 2.27}, "ground_state": {"method": "r²SCAN", "program": "dft", "energy_above_hull_meV_per_atom": 0, "magnetic_order": "none"}, "notes_on_the_results": {"notes": ["The bands are r²SCAN's, corrected by a fit to HSE06's own levels at 38 k-points. Near the edges the fit misses a point that is left out of it by about 2 meV, on average.", "The bands have a gap of 2.27 eV, against a gap of 1.52 eV in r²SCAN with spin–orbit coupling.", "Within 0.3 eV of their top, the valence bands have maxima at the zone-boundary point k = (0, 1, 0) (one valley). Here k is in the reciprocal axes of the conventional cell. Valleys with a barrier of under 15 meV between them count as one.", "The values without an axis are for grains of all orientations side by side. It can conduct under 5% as well along b as it does at best, so the coefficient there is of little use.", "The highest power factor is sought among the dopings of 10¹⁷ to 10²¹ per cm³ that give the coefficient the carriers' own sign, and leave the Fermi level within 0.5 eV of the gap. At 300 K its coefficient is under 100 μV/K in size, so the carriers' own conduction of heat would leave a poor thermoelectric.", "The remaining notes are on the crystal's structure and ground state.", "Learned potentials relaxed some other structures of this formula and put them higher, and DFT didn't calculate them, so one may still be lower."]}, "run_times": {"this_property": ["r²SCAN+SOC single point with band energies, 6 runs (12 atoms, 72 k-points): from 8 s (bands at 8 k-points) to 15 s (bands at 70 k-points) on 16 vCPUs (AMD EPYC), summing to 70 s.", "Gaussian-process model of a hybrid's correction to the bands, 3 runs: 1 s each on 4 vCPUs (Intel Xeon), summing to 3 s.", "HSE06+SOC single point with band energies, 2 runs (12 atoms, 3×3×3 k-mesh, light settings): 56 s (bands at 18 k-points) and 60 s (bands at 12 k-points) on 16 vCPUs (AMD EPYC).", "BoltzTraP2, band interpolation and Boltzmann transport (12 atoms, 4 bands, 243 irreducible k-points): 3 s on 4 vCPUs (Intel Xeon).", "BoltzTraP2, band interpolation and search for valleys (12 atoms, 4 bands, 243 irreducible k-points): 2 s on 4 vCPUs (Intel Xeon).", "Together these used 50 vCPU-minutes."]}}